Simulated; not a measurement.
{"material": "Ni(111) on ZnO(10−10) (wurtzite structure)", "family": "metal films on oxides and halides", "design": {"metal": "Ni(111)", "substrate": "ZnO(10-10)"}, "interface": "Ni(111) on ZnO(10−10) (wurtzite structure)", "metal_structure": "fcc", "model": "A clean film on a clean face, at 0 K. It is strained to a common cell with at least six of its atoms to a layer, and never to a smaller one or a multiple of that, even where the two lattices match, so it usually meets the face at many different sites. The work of adhesion is the work to part them, or twice the metal's surface energy if that is less. The contact angle follows from it by the Young–Dupré equation.", "method": "r²SCAN+rVV10 with PAW at 450 eV, in the DFT code. The learned potential PET-MAD searched for the face's reconstruction and the film's placing, and DFT relaxed the lowest that it found, with the ceramic's lower half held and the film's outer layers rigid. There is no dipole correction. Each material's crystal and surface energy, and an insulator's band edges, were calculated once beforehand, and aren't among this design's timed runs.", "check_against_measurements": {"summary": "The work of adhesion was compared with published wetting, mostly read at second hand (Harding 1970, Ogino 1973, Li 1992, Gladkikh 2015, and others). Nearly all is of liquid drops, whose works were divided by 0.78, the median ratio of the liquids' measured tensions to the calculated surface energies. On 46 pairs, changes were 0.73 J/m² off, against 0.84 for predicting none, but changes of substrate alone were no better than predicting none, and Fe, Co and Ni on silica came out about 1 J/m² too low. So the least change is supported only for a change of metal. A single contact angle, fitted to all pairs, does better, at 0.60. Pairs that reacted in the laboratory were left out, though some are allowed here, such as Ti on MgO. The angle was not scored, and the height and the barrier are unchecked. Three pairs that were found later, on Y₂O₃ and BaTiO₃, were missed by 0.4 to 0.6 J/m², and leave those figures nearly as they are. Only 16 of the listed crystals were compared, so the rest are unchecked, as are films of Sb, Bi and compounds.", "properties": {"work of adhesion": {"bar": "missed, with an error in a change of 0.73 J/m² where at most 0.45 was allowed, and 73% of signs right where 80% were needed", "least_change_taken_as_resolved": "0.8 J/m²"}}, "failed": {"a work of adhesion's change between two substrates": "an error in a change of 0.68 J/m², against a bar of 0.45 and 0.60 for predicting no change"}}, "warnings": ["A barrier below about 1 eV may be no barrier at all, since r²SCAN's Fermi level stops near its own conduction edge, which lies up to 0.8 eV below HSE06's.", "The pair was screened for reactions by a potential with no spin, which can miss this metal's."], "work_of_adhesion_J_per_m2": 1.87, "work_to_part_J_per_m2": 1.87, "work_to_part_before_sides_relax_J_per_m2": 2.5, "work_to_part_by_PET_MAD_J_per_m2": 1.56, "given_back_as_sides_relax_J_per_m2": {"film": 0.17, "ceramic": 0.46}, "contact_angle_degrees": 104, "metal_surface_energy_J_per_m2": 2.47, "ceramic_surface_energy_mean_of_both_faces_J_per_m2": 1.3, "first_layer_above_highest_ceramic_atom_angstrom": 2.0, "first_layer_to_nearest_ceramic_atom": {"Ni–Zn": {"least_angstrom": 2.34, "mean_angstrom": 2.69, "film_atoms": 16, "film_atoms_near_the_least": 10, "near_means_within_angstrom": 0.35}, "Ni–O": {"least_angstrom": 1.98, "mean_angstrom": 2.64, "film_atoms": 16, "film_atoms_near_the_least": 5, "near_means_within_angstrom": 0.35}}, "in_the_top_angstrom_of_a_cell_of_the_bare_face": "2 O and 2 Zn", "area_angstrom2": 83.8, "film_principal_strains": [0.0326, -0.0253], "angle_as_laid_between_film_shortest_in_plane_bond_and_face_shortest_repeat_degrees": 7.6, "k_mesh": [3, 3, 1], "electron_barrier_with_HSE06_edges_eV": 0.35, "ceramic_HSE06_gap_on_its_mesh_eV": 2.56, "barrier_range_over_the_middle_atoms_eV": 0.46, "barrier_definition": "The bulk's HSE06 conduction edge, lined up on the electrostatic potential at the slab's middle atoms, less the slab's r²SCAN+rVV10 Fermi level. The range is the span of those atoms' line-ups. That span is between single sites of a thin, relaxed slab, and isn't the mean's error. In 173 test designs the innermost atoms alone moved the mean by at most about 0.25 eV.", "bulk_HSE06_and_r2SCAN_edges_seconds_on_16_CPUs": 14, "structure_relaxed_by_PET_MAD": {"cell_angstrom": [[-6.45, 5.195, 0.0], [-3.225, -10.391, 0.0], [0.0, 0.0, 25.551]], "elements": ["Zn", "Zn", "Zn", "Zn", "Zn", "O", "O", "O", "O", "O", "Zn", "Zn", "Zn", "Zn", "Zn", "O", "O", "O", "O", "O", "Zn", "Zn", "Zn", "Zn", "Zn", "O", "O", "O", "O", "O", "Zn", "Zn", "Zn", "Zn", "Zn", "O", "O", "O", "O", "O", "Zn", "Zn", "Zn", "Zn", "Zn", "O", "O", "O", "O", "O", "Zn", "Zn", "Zn", "Zn", "Zn", "O", "O", "O", "O", "O", "Ni", "Ni", "Ni", "Ni", "Ni", "Ni", "Ni", "Ni", "Ni", "Ni", "Ni", "Ni", "Ni", "Ni", "Ni", "Ni", "Ni", "Ni", "Ni", "Ni", "Ni", "Ni", "Ni", "Ni", "Ni", "Ni", "Ni", "Ni", "Ni", "Ni", "Ni", "Ni", "Ni", "Ni", "Ni", "Ni", "Ni", "Ni", "Ni", "Ni", "Ni", "Ni", "Ni", "Ni", "Ni", "Ni", "Ni", "Ni", "Ni", "Ni", "Ni", "Ni", "Ni", "Ni", "Ni", "Ni", "Ni", "Ni", "Ni", "Ni", "Ni", "Ni", "Ni", "Ni"], "positions_angstrom": [[-3.228, -5.029, 5.77], [-3.228, 0.166, 5.77], [-6.453, 0.166, 5.77], [-3.228, -10.224, 5.77], [-6.453, -5.029, 5.77], [-3.225, -3.21, 5.5], [-3.225, 1.986, 5.5], [-6.45, 1.986, 5.5], [-3.225, -8.405, 5.5], [-6.45, -3.21, 5.5], [-4.837, -2.612, 6.318], [-4.837, 2.583, 6.318], [-1.612, -2.612, 6.318], [-4.837, -7.808, 6.318], [-8.062, -2.612, 6.318], [-4.84, -0.645, 6.381], [-8.066, -5.841, 6.381], [-1.615, -0.645, 6.381], [-4.84, -5.841, 6.381], [-8.066, -0.645, 6.381], [-4.838, -5.194, 8.28], [-4.838, 0.002, 8.28], [-1.613, -5.194, 8.28], [-1.613, 0.002, 8.28], [-8.063, -5.194, 8.28], [-4.838, -3.222, 8.28], [-4.838, 1.973, 8.28], [-1.613, -3.222, 8.28], [-4.838, -8.418, 8.28], [-8.063, -3.222, 8.28], [-3.227, -2.612, 9.166], [-6.449, -7.754, 9.144], [-6.456, 2.563, 9.186], [-3.224, -7.774, 9.143], [-6.447, -2.61, 9.194], [-3.228, -0.633, 9.186], [-6.45, -5.784, 9.269], [-6.449, 4.541, 9.176], [-3.224, -5.805, 9.222], [-6.449, -0.618, 9.251], [-3.2, -5.223, 11.12], [-3.246, 0.041, 11.021], [-6.476, -0.023, 11.156], [-0.015, -0.049, 11.034], [-6.416, -5.231, 11.198], [-3.256, -3.253, 11.033], [-3.229, 2.007, 11.017], [-6.512, 1.953, 11.071], [-3.225, -8.479, 10.981], [-6.394, -3.259, 11.073], [-4.805, -2.604, 12.068], [-4.855, 2.542, 11.952], [-1.7, -2.646, 12.042], [-4.802, -7.938, 11.99], [-8.076, -2.793, 11.968], [-4.793, -0.537, 12.08], [-8.13, -5.837, 12.073], [-1.653, -0.614, 11.934], [-4.769, -5.924, 12.067], [-8.069, -0.78, 12.032], [-17.036, -2.342, 14.246], [-13.924, -5.012, 13.85], [-13.033, -7.244, 14.141], [-12.219, -9.43, 14.116], [-16.269, -4.57, 14.16], [-15.496, -6.901, 14.164], [-14.644, -9.151, 14.157], [-13.906, -11.419, 13.922], [-13.026, -13.736, 14.037], [-17.878, -6.461, 13.92], [-17.041, -8.822, 14.159], [-16.253, -11.147, 14.148], [-12.286, -3.087, 14.146], [-11.378, -5.318, 13.801], [-15.332, -0.412, 13.907], [-14.667, -2.724, 14.287], [-16.671, -0.936, 16.053], [-13.504, -3.633, 16.094], [-12.647, -5.833, 16.015], [-11.907, -8.127, 16.117], [-15.946, -3.266, 16.158], [-15.085, -5.519, 16.07], [-14.313, -7.802, 16.103], [-13.508, -10.104, 16.06], [-12.689, -12.34, 15.97], [-17.546, -5.22, 16.068], [-16.748, -7.466, 16.081], [-15.924, -9.758, 16.104], [-15.091, -12.045, 16.062], [-11.076, -3.93, 16.02], [-18.351, -9.428, 16.054], [-14.288, -1.3, 16.108], [-9.946, -4.81, 18.05], [-13.171, -2.213, 18.05], [-12.365, -4.486, 18.05], [-11.558, -6.759, 18.05], [-15.59, -1.888, 18.05], [-14.784, -4.161, 18.05], [-13.977, -6.434, 18.05], [-13.171, -8.707, 18.05], [-12.365, -10.98, 18.05], [-17.202, -3.836, 18.05], [-16.396, -6.109, 18.05], [-15.59, -8.382, 18.05], [-14.784, -10.656, 18.05], [-13.977, -12.928, 18.05], [-18.009, -8.058, 18.05], [-17.202, -10.331, 18.05], [-16.934, -2.429, 20.051], [-13.708, -5.027, 20.051], [-12.902, -7.3, 20.051], [-12.096, -9.573, 20.051], [-16.127, -4.702, 20.051], [-15.321, -6.975, 20.051], [-14.515, -9.248, 20.051], [-13.708, -11.521, 20.051], [-12.902, -13.794, 20.051], [-17.74, -6.651, 20.051], [-16.934, -8.924, 20.051], [-16.127, -11.197, 20.051], [-12.096, -3.079, 20.051], [-11.29, -5.352, 20.051], [-15.321, -0.481, 20.051], [-14.515, -2.754, 20.051]]}, "structure_relaxed_by_DFT": {"cell_angstrom": [[-6.45, 5.195, 0.0], [-3.225, -10.391, 0.0], [0.0, 0.0, 25.551]], "elements": ["Zn", "Zn", "Zn", "Zn", "Zn", "O", "O", "O", "O", "O", "Zn", "Zn", "Zn", "Zn", "Zn", "O", "O", "O", "O", "O", "Zn", "Zn", "Zn", "Zn", "Zn", "O", "O", "O", "O", "O", "Zn", "Zn", "Zn", "Zn", "Zn", "O", "O", "O", "O", "O", "Zn", "Zn", "Zn", "Zn", "Zn", "O", "O", "O", "O", "O", "Zn", "Zn", "Zn", "Zn", "Zn", "O", "O", "O", "O", "O", "Ni", "Ni", "Ni", "Ni", "Ni", "Ni", "Ni", "Ni", "Ni", "Ni", "Ni", "Ni", "Ni", "Ni", "Ni", "Ni", "Ni", "Ni", "Ni", "Ni", "Ni", "Ni", "Ni", "Ni", "Ni", "Ni", "Ni", "Ni", "Ni", "Ni", "Ni", "Ni", "Ni", "Ni", "Ni", "Ni", "Ni", "Ni", "Ni", "Ni", "Ni", "Ni", "Ni", "Ni", "Ni", "Ni", "Ni", "Ni", "Ni", "Ni", "Ni", "Ni", "Ni", "Ni", "Ni", "Ni", "Ni", "Ni", "Ni", "Ni", "Ni", "Ni", "Ni", "Ni"], "positions_angstrom": [[-3.228, -5.029, 5.77], [-3.228, 0.166, 5.77], [-6.453, 0.166, 5.77], [-3.228, -10.224, 5.77], [-6.453, -5.029, 5.77], [-3.225, -3.21, 5.5], [-3.225, 1.986, 5.5], [-6.45, 1.986, 5.5], [-3.225, -8.405, 5.5], [-6.45, -3.21, 5.5], [-4.837, -2.612, 6.318], [-4.837, 2.583, 6.318], [-1.612, -2.612, 6.318], [-4.837, -7.808, 6.318], [-8.062, -2.612, 6.318], [-4.84, -0.645, 6.381], [-8.066, -5.841, 6.381], [-1.615, -0.645, 6.381], [-4.84, -5.841, 6.381], [-8.066, -0.645, 6.381], [-4.838, -5.194, 8.28], [-4.838, 0.002, 8.28], [-1.613, -5.194, 8.28], [-1.613, 0.002, 8.28], [-8.063, -5.194, 8.28], [-4.838, -3.222, 8.28], [-4.838, 1.973, 8.28], [-1.613, -3.222, 8.28], [-4.838, -8.418, 8.28], [-8.063, -3.222, 8.28], [-3.226, -2.61, 9.164], [-6.448, -7.773, 9.154], [-6.455, 2.566, 9.186], [-3.225, -7.786, 9.152], [-6.448, -2.608, 9.186], [-3.23, -0.634, 9.181], [-6.451, -5.8, 9.235], [-6.447, 4.543, 9.174], [-3.224, -5.817, 9.196], [-6.448, -0.622, 9.228], [-3.202, -5.237, 11.1], [-3.246, 0.001, 11.044], [-6.468, -0.029, 11.134], [0.005, -0.066, 11.055], [-6.408, -5.234, 11.155], [-3.239, -3.264, 11.012], [-3.215, 1.97, 11.007], [-6.489, 1.948, 11.057], [-3.216, -8.492, 10.978], [-6.401, -3.261, 11.046], [-4.799, -2.652, 12.035], [-4.832, 2.537, 11.946], [-1.679, -2.66, 12.027], [-4.796, -7.944, 11.993], [-8.07, -2.768, 11.96], [-4.82, -0.599, 12.079], [-8.079, -5.844, 12.07], [-1.641, -0.643, 11.928], [-4.779, -5.935, 12.016], [-8.066, -0.761, 12.003], [-17.042, -2.345, 14.244], [-13.895, -4.97, 13.867], [-13.028, -7.245, 14.132], [-12.219, -9.44, 14.108], [-16.266, -4.566, 14.143], [-15.462, -6.871, 14.12], [-14.65, -9.142, 14.154], [-13.896, -11.418, 13.935], [-13.03, -13.715, 14.071], [-17.854, -6.475, 13.95], [-17.045, -8.809, 14.162], [-16.266, -11.138, 14.118], [-12.283, -3.066, 14.163], [-11.378, -5.302, 13.831], [-15.359, -0.409, 13.94], [-14.668, -2.717, 14.282], [-16.692, -0.934, 16.062], [-13.508, -3.609, 16.11], [-12.668, -5.824, 16.013], [-11.906, -8.118, 16.119], [-15.944, -3.255, 16.163], [-15.101, -5.504, 16.075], [-14.313, -7.79, 16.098], [-13.512, -10.088, 16.067], [-12.691, -12.331, 16.006], [-17.55, -5.203, 16.077], [-16.735, -7.456, 16.07], [-15.933, -9.75, 16.105], [-15.101, -12.022, 16.06], [-11.083, -3.913, 16.045], [-18.358, -9.423, 16.06], [-14.299, -1.289, 16.116], [-9.963, -4.791, 18.073], [-13.188, -2.194, 18.073], [-12.382, -4.466, 18.073], [-11.576, -6.74, 18.073], [-15.607, -1.869, 18.073], [-14.801, -4.142, 18.073], [-13.994, -6.415, 18.073], [-13.188, -8.688, 18.073], [-12.382, -10.961, 18.073], [-17.22, -3.817, 18.073], [-16.413, -6.09, 18.073], [-15.607, -8.363, 18.073], [-14.801, -10.636, 18.073], [-13.994, -12.909, 18.073], [-18.026, -8.038, 18.073], [-17.22, -10.311, 18.073], [-16.951, -2.41, 20.074], [-13.726, -5.008, 20.074], [-12.919, -7.281, 20.074], [-12.113, -9.554, 20.074], [-16.144, -4.683, 20.074], [-15.338, -6.956, 20.074], [-14.532, -9.229, 20.074], [-13.726, -11.502, 20.074], [-12.919, -13.775, 20.074], [-17.757, -6.631, 20.074], [-16.951, -8.904, 20.074], [-16.144, -11.177, 20.074], [-12.113, -3.059, 20.074], [-11.307, -5.332, 20.074], [-15.338, -0.462, 20.074], [-14.532, -2.735, 20.074]]}, "run_times": ["search of a film's placings with PET-MAD (124 atoms): 166 s on 16 vCPUs (AMD EPYC).", "r²SCAN+rVV10 relaxation of a slab (124 atoms): 875 s on 60 vCPUs (AMD EPYC).", "r²SCAN+rVV10 relaxation of a slab, 4 runs (60 to 64 atoms): 57 to 724 s each on 16 vCPUs (AMD EPYC, Intel Xeon).", "r²SCAN+rVV10 levels of a slab (124 atoms): 201 s on 60 vCPUs (Intel Xeon)."]}